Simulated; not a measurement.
{"property": "core-level binding energies and their shifts (XPS)", "surface": "dried amorphous SiO₂, with strained, exposed Si and 1.4 free OH per nm²", "species": "SiH3(NSi2H6) (trisilylamine), adsorbed whole. Its N is bonded to 1 Si of the surface.", "structure_from": "r²SCAN+rVV10 in our DFT code relaxed it, after a search with a learned potential. It's the lowest structure found in which the adsorbate stays whole, but the search also met a lower product of a reaction.", "series": ["Core levels after adsorption of the monoaminosilanes on dried amorphous SiO₂, with strained, exposed Si and 1.4 free OH per nm², changing the amino group", "Core levels after adsorption of SiH3(NSi2H6) on amorphous SiO₂, changing how the surface is ended"], "slab": "The slab was cut from a glass that the learned potential PET-MAD-S 1.6 quenched from the melt, and that r²SCAN+rVV10 relaxed to zero stress. Its lower part is held, and the cut bonds there are capped with H or OH. That potential chose which silanols to condense, and annealed the top, and r²SCAN+rVV10 then chose among several forms. Here its cell has 58 O, 32 Si, 17 H and N in all, on 1.45 nm², which makes 0.69 of the added species per nm². This is one patch of 1.5 nm² of one glass, whose sites differ from each other and from other patches'. It has strained small rings, and hollows about 5 Å deep. Its two silanols are a vicinal pair, with no hydrogen bond. One top Si is strongly flattened, and may be unusually reactive. The clean face is metastable, as a rearranged form of a slab of 95 atoms lies about 2.4 eV lower in r²SCAN+rVV10.", "definition": "A binding energy is the energy that takes one electron out of that atom's core shell, with the other electrons relaxed and the nuclei held, as in the main line of an X-ray photoelectron spectrum (XPS). It counts from the clean face's vacuum level, with the substrate's own lines held where they are on the clean face, as spectra are aligned in practice. A measured spectrum counts from the sample's Fermi level, and so lies several eV lower, so it's the distances between the lines here, the substrate's included, that compare with one. A shift is this line less the other, so that a positive one is a higher binding energy. Its initial-state part is the change in the depth of the shell's Kohn–Sham level without a hole, and its final-state part is the rest, which is negative where the hole is better screened. Satellites, multiplets and vibrations are left out.", "method": "Plane-wave PAW DFT in VASP 6.6.1, in r²SCAN, HSE06 and PBEsol, all on that one structure, with a cutoff of 450 eV, real-space projectors, Gaussian smearing of 0.05 eV, the Γ point, and the Coulomb kernel cut off across the vacuum. The PAW files are O, Si_GW, H and N_GW. Each energy is the difference of two self-consistent total energies, with and without the hole (ΔSCF). The hole is spherical and has no spin, and the rest of the core is frozen. The runs have no spin. The electron leaves the slab. Our own classical correction turns the thin slab, with a hole in every cell, into a thick solid with one hole. It treats the hole as a charge in a layered dielectric (after Komsa and Pasquarello, Phys. Rev. Lett. 110, 095505, 2013), whose permittivity is the slab's own answer to a field in r²SCAN. With a hole the bands' fillings are held, with few or no empty bands, so VASP's warnings of too few bands and of their order are expected. The energy is minimised until a step gains under 3 meV, or for at most 16 steps (twice, if those still gain over 30), in PBEsol from the ground state's orbitals, and then in each other functional from the last one's. That aims at the state which grows out of the ground state, though where the hole pulls an empty level down, electrons can drift into it. Charges are Bader's, from critic2, and count the hole's own. They're only a rough guide to a shift, since a hole makes its atom's basin swell, and the border between two atoms of one element moves easily. So a species' gain of Bader electrons overstates what the hole draws from the slab, most of all where its atom is bonded to the surface. A bond here is a distance within about 0.4 Å of the sum of two covalent radii.", "scale": "The calculation gives only differences, so each functional is made to match one measured line of each element, which no shift depends on: Si 2p3/2 at 107.1 eV in SiH4 gas (our estimate from the 107.3 eV that Ozaki et al., 2016 give for Si 2p, which we take for the doublet's centre); N 1s at 405.52 eV in NH3 gas (as given by Jana and Herbert, 2023); O 1s at 539.9 eV in H2O gas (as given by Ozaki et al., 2016).", "known_errors": "Our lab check was on OH, water and small molecules on oxides, half of them on TiO₂. r²SCAN missed 14 measured shifts between two lines of one element in one sample by 0.30 eV on average, or 11% of their mean size (HSE06 by 0.31 eV and PBEsol by 0.29 eV), and by 1.1 at most, and had the right sign in 14 of the 14 of 0.2 eV or more. It missed 4 distances between lines of unlike elements by 0.34 eV on average, or 0.16% (HSE06 by 0.26 eV and PBEsol by 0.53 eV), and by 0.5 at most. That met our own marks. It had no case like this one, with such a species on this sort of substrate, so these values' errors may be larger. On the molecules by which we chose the PAW files, r²SCAN's shifts differed on average from those of all-electron PySCF, whose whole core relaxes, by 0.18 eV for Si (7%; 6 molecules; 0.11 eV in the final-state part alone), 0.04 eV for N (1%; 8 molecules; 0.02 eV in the final-state part alone) and 0.03 eV for O (2%; 8 molecules; 0.05 eV in the final-state part alone). In tests on a few insulators and semiconductors, a line moved by 0.03 eV on average and 0.16 at most with the holes twice as far apart, at the same coverage (21 holes, in PBEsol); by 0.03 eV on average and 0.10 at most with a thicker slab (9 holes, in PBEsol); by 0.01 eV on average and 0.08 at most with a finer k-mesh (15 holes, in PBEsol); by 0.03 eV on average and 0.13 at most with a cutoff of 600 eV and exact projectors (9 holes, in r²SCAN). Between our thin slabs of one compound, the distance of the substrate's own lines from each other varies by up to about 0.4 eV (0.7 in SrTiO₃). No shift of a surface species from a free molecule was checked against measurements, and such a one also has the error of the face's vacuum level. The lines are for this coverage, and include the field of the species in the other cells. In three PBEsol tests outside metals, a quarter of the coverage moved a line by 0.14 to 0.37 eV, or 14 to 27% of the species' change to the vacuum level. A line also depends on its structure: bonds 0.02 Å shorter moved one molecule's Hf 4f by 0.22 eV.", "substrate": {"about": "Its own lines are of a hole on one atom near the clean slab's middle, which is only 5 Å under its outermost atoms, moved by their initial-state shifts to the mean of that element's atoms there.", "binding_energy_eV": {"Si 2p3/2": {"r²SCAN": 108.81, "HSE06": 108.85, "PBEsol": 108.57}, "O 1s": {"r²SCAN": 538.17, "HSE06": 538.16, "PBEsol": 538.18}}, "standard_deviation_of_those_atoms'_levels_in_r²SCAN_eV": {"Si": 0.18, "O": 0.16}, "electronic_permittivity_in_the_slab's_middle_in_r²SCAN": 2.3, "change_of_the_vacuum_level_from_the_clean_face's_in_r²SCAN_eV": -0.71}, "lines": [{"line": "Si 2p3/2", "atom": "Si1", "which_is": "Si in SiH3(NSi2H6), bonded to 3 H and N", "atoms_like_it_with_itself": 3, "bond_lengths_ang": {"H": [1.47, 1.47, 1.48], "N": [1.82]}, "height_over_the_clean_face's_outermost_heavy_atom_ang": 0.3, "binding_energy_eV": {"r²SCAN": 107.79, "HSE06": 107.83, "PBEsol": 107.65}, "shifts": [{"from": "the substrate's own line", "eV": {"r²SCAN": -1.02, "HSE06": -1.02, "PBEsol": -0.92}, "initial-state_part_in_r²SCAN_eV": -0.7, "final-state_part_in_r²SCAN_eV": -0.32}, {"from": "free SiH3(NSi2H6)'s Si bonded to 3 H and N", "eV": {"r²SCAN": 0.63, "HSE06": 0.68, "PBEsol": 0.55}, "initial-state_part_in_r²SCAN_eV": 1.47, "final-state_part_in_r²SCAN_eV": -0.84}], "in_r²SCAN": {"bader_charge_without_and_with_the_hole_e": [2.7, 1.93], "species'_gain_of_bader_electrons_with_the_hole": 0.13, "range_of_the_like_atoms'_initial-state_shifts_from_this_one_eV": [-0.05, 0.0], "correction_for_the_hole's_images_already_included_eV": 2.34}}, {"line": "N 1s", "atom": "N2", "which_is": "N in SiH3(NSi2H6), bonded to 3 Si, and to Si of the surface", "atoms_like_it_with_itself": 1, "bond_lengths_ang": {"Si": [1.82, 1.83, 1.84], "surface Si": [1.9]}, "height_over_the_clean_face's_outermost_heavy_atom_ang": 0.3, "binding_energy_eV": {"r²SCAN": 405.36, "HSE06": 405.42, "PBEsol": 405.41}, "shifts": [{"from": "free SiH3(NSi2H6)'s N bonded to 3 Si", "eV": {"r²SCAN": 1.49, "HSE06": 1.55, "PBEsol": 1.4}, "initial-state_part_in_r²SCAN_eV": 2.44, "final-state_part_in_r²SCAN_eV": -0.95}], "in_r²SCAN": {"bader_charge_without_and_with_the_hole_e": [-2.33, -1.77], "species'_gain_of_bader_electrons_with_the_hole": 0.15, "correction_for_the_hole's_images_already_included_eV": 2.35}}, {"line": "Si 2p3/2", "atom": "Si3", "which_is": "surface Si bonded to 4 O, and to N of the species", "atoms_like_it_with_itself": 1, "bond_lengths_ang": {"O": [1.69, 1.74, 1.75, 1.75], "species N": [1.9]}, "height_over_the_clean_face's_outermost_heavy_atom_ang": -1.5, "binding_energy_eV": {"r²SCAN": 109.27, "HSE06": 109.34, "PBEsol": 108.99}, "shifts": [{"from": "the substrate's own line", "eV": {"r²SCAN": 0.46, "HSE06": 0.49, "PBEsol": 0.42}, "initial-state_part_in_r²SCAN_eV": 0.89, "final-state_part_in_r²SCAN_eV": -0.43}], "in_r²SCAN": {"bader_charge_without_and_with_the_hole_e": [3.2, 3.25], "correction_for_the_hole's_images_already_included_eV": 2.22}}], "agreement_of_the_functionals": {"shifts_whose_sign_they_agree_on": 4, "shifts_whose_sign_they_disagree_on": 0, "their_mean_span": "0.11 eV, or 12% of the shifts' mean size"}, "clean_face's_top_atoms'_binding_energies_in_r²SCAN_eV": ["Si bonded to 4 O, 1.1 Å deep: 109.34"], "structure": {"about": "In Å, with z along the outward normal. The atoms with lines are numbered, and the rest of the species and the slab's nearest atoms follow.", "cell_ang": [[12.048, 0.0, 0.0], [-0.184, 12.041, 0.0], [0.0, 0.0, 23.0]], "atoms": ["Si1 0.00 0.00 0.00", "N2 -1.80 0.29 -0.04", "Si3 -2.41 0.51 -1.82", "Si -2.58 -1.20 0.69", "H -2.55 -2.31 -0.27", "H -3.94 -0.80 1.12", "H -1.75 -1.49 1.88", "Si -2.24 1.74 0.99", "H -3.69 1.93 1.16", "H -1.71 1.34 2.32", "H -1.47 2.91 0.54", "H 0.64 0.74 -1.10", "H 0.45 0.53 1.31", "H 0.23 -1.46 -0.05", "O -1.42 1.49 -2.78", "O -3.94 -0.31 -1.72", "O -1.42 -0.86 -2.29", "O -3.14 2.01 -1.31", "H 0.13 -7.60 -0.28", "O -3.76 1.00 -4.24", "O 0.74 -0.14 -3.78", "O 0.45 -4.21 -0.89", "O 0.69 -2.52 -2.78", "Si 1.61 -3.46 -1.83", "Si -4.50 2.80 -1.65", "O 2.86 -2.47 -1.34", "Si -1.34 2.23 -4.20", "O 0.52 -6.73 -0.34", "Si -5.54 0.07 -1.92", "Si -0.28 -1.33 -3.35", "O -5.67 1.63 -1.36", "O -4.22 4.30 -1.02", "O -4.42 6.91 -0.66", "O -3.57 -1.62 -4.14", "O 3.24 -0.38 -2.95", "Si 2.27 0.31 -4.06", "O 2.34 1.95 -3.97", "Si -4.52 -0.39 -4.53"]}, "run_times": ["the ground state of a slab in VASP, in PBEsol and then r²SCAN and then HSE06, with its answer to a field (108 atoms): 929 s on 16 vCPUs (AMD EPYC).", "a core hole of a slab in VASP, in PBEsol and then r²SCAN and then HSE06, 3 runs (108 atoms): 450 to 703 s each on 16 vCPUs (AMD EPYC)."]}